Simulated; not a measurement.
{"formula": "Tb3Ru4Al12", "space_group": "P6_3/mmc", "property": "orbital make-up of the electronic states", "method": {"name": "r²SCAN, with Löwdin's projections of the states", "program": "our DFT code", "known_error": "In our tests on 61 crystals, our DFT code and VASP agreed within 0.05 eV on a centre and 1 point on a share nine times in ten, but another choice of orbitals often changes a share by 10 to 60% of itself, and typically moves a centre by 0.1 eV, or by 0.3 for an early metal's d and 0.7 for a metal's p."}, "notes": ["Our DFT code projects the states on free atoms' orbitals, made orthogonal by Löwdin's method, and our own script averages over energy, so counts and shares are approximate.", "A shell's centre is the mean energy of the middle 80% of its filled states, over all its element's atoms, and its marks are the means around their 10% and 90% points. Its count includes its share of the bonds, so a formally empty shell has one too.", "Energies are from the Fermi level, and states are counted down to −12 eV, or −17 for Tb 5d and Al 3p. A shell may have gaps between its marks, so its centre is a mean and needn't be a level. Weight in a distant band can pull a mark far out, and the centre too.", "Densities of states are of both spins, and are converged to about 5%, except beside narrow peaks and in dips. Those at the Fermi level are averaged over about 0.1 eV, so beside a steep edge they take in its tail.", "The rest of the states lies in shells that aren't named, such as most elements' outer s, or in no orbital, as between the atoms. Most metals' empty p shells aren't projected on, so their neighbours' counts and shares take in part of that weight.", "The d shell of Tb is wide enough to take in part of the neighbours' states, so its weight in the filled states and at the Fermi level can be too high.", "The remaining notes are on the crystal's structure and ground state.", "Tb is calculated as trivalent, with its 4f electrons held in the core, so their moment and levels are left out. Its PAW file is pslibrary's, regenerated with an added f projector that was set by agreement with VASP."], "caution": "The crystal's structure or ground state is in some doubt; see the notes after the results.", "values": {"filled_shells": {"Tb 5d": {"electrons_per_atom": 2.3, "centre_eV": -2.29, "lower_mark_eV": -5.7, "upper_mark_eV": -0.3}, "Ru 4d": {"electrons_per_atom": 7.7, "centre_eV": -2.31, "lower_mark_eV": -4.5, "upper_mark_eV": -0.8}, "Al 3p": {"electrons_per_atom": 2.1, "centre_eV": -3.41, "lower_mark_eV": -7.3, "upper_mark_eV": -0.7}}, "states_at_the_fermi_level_per_eV_per_atom": 0.38, "mean_states_per_eV_per_atom_in_ranges_from_the_fermi_level": {"−1.5 to 0 eV": 0.61, "−0.3 to 0 eV": 0.49, "0 to 0.3 eV": 0.36, "0 to 1.5 eV": 0.28}, "shares_at_the_fermi_level_percent": {"Al 3p": 37, "Ru 4d": 30, "Tb 5d": 24, "the rest": 9}, "states_at_the_fermi_level_per_eV_per_atom_of_its_element": {"Tb 5d": 0.59, "Ru 4d": 0.54, "Al 3p": 0.23}}, "structure": {"cell": {"a": 8.775, "c": 9.519}, "sites": [["Tb", "6h", 0.1933, 0.3866, 0.25], ["Ru", "2a", 0, 0, 0], ["Ru", "6g", 0.5, 0, 0], ["Al", "2b", 0, 0, 0.25], ["Al", "4f", "1/3", "2/3", 0.0084], ["Al", "6h", 0.5612, 0.1224, 0.25], ["Al", "12k", 0.1624, 0.3248, 0.5766]], "relaxed_in": "r²SCAN", "starting_structure": "a calculated one from the Materials Project"}, "ground_state": {"method": "r²SCAN", "program": "our DFT code", "energy_above_hull_meV_per_atom": 0, "magnetic_order_without_4f_moments": "ferromagnetic", "kind_of_order_is_decided_in_this_method": false}, "notes_on_the_results": {"notes": ["Within 1.5 eV of the Fermi level the density of states, per eV and atom and averaged over about 0.1 eV, is highest (0.83) at the lower end of that range. Within 1.5 eV of the Fermi level it is lowest (0.090) at +0.95 eV.", "The remaining notes are on the crystal's structure and ground state.", "The magnetic order is undecided, since the lowest states are too close to rank with confidence. DFT often gives a metal weak moments, outside its 4f shells, that the real one lacks, so this one's may not be real. In the real crystal, ordered 4f spins can induce such weak moments, and set their order."]}, "run_times": {"this_property": ["Our DFT code, r²SCAN single point with density of states (38 atoms, 100 k-points, 567-point k-mesh for the density of states, spin-polarised): 1.9 min on 16 vCPUs (AMD EPYC)."]}}